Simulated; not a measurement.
{"formula": "ScZr2Cu3Al3", "space_group": "Amm2", "property": "relaxed structure and formation energy", "method": {"name": "r²SCAN", "program": "dft", "known_error": "On alloys and other crystals with few anions or none in our tests, it missed measured formation enthalpies by 0.05 eV per atom and volumes by 1.5% on average. Its competing phases and elements may have used any of our builds. Put on one zero, their energies agreed within 0.13 meV per atom in nine of ten, but about one magnetic run in fifty ended in another state."}, "notes": ["A learned potential took the relaxation's first steps, and DFT finished it. No distortion of lower symmetry was looked for, except any that an order of spins or orbitals brings, so the crystal may be unstable against one.", "The hull is built from a list of measured and predicted phases of these elements, in the same method. Most of those were relaxed by a learned potential and then loosely by DFT, which in a few left the potential's cell as it was.", "In our tests the cohesive energies of 22 transition metals missed by 0.4 eV per atom on average, and a compound carries its elements' errors in proportion.", "The states at the Fermi level are averaged over about 0.1 eV.", "A label such as Cu1 counts that element's sites, in the structure's order.", "The formation energy is relative to hcp Sc (ferromagnetic in r²SCAN, unlike the real metal; the moments lower that metal by about 40 meV per Sc atom), ω-Zr (lower in r²SCAN than its usual form), fcc Cu and fcc Al.", "Our list of phases has no other structure of this formula, so none was compared."], "structure": {"cell": {"a": 3.947, "b": 11.349, "c": 6.632}, "sites": [["Sc", "2a", 0, 0, 0], ["Zr", "4d", 0, 0.2088, 0.375], ["Cu", "2a", 0, 0, 0.5872], ["Cu", "4e", 0.5, 0.1658, 0.0819], ["Al", "2b", 0.5, 0, 0.34], ["Al", "4e", 0.5, 0.1241, 0.7039]], "relaxed_in": "r²SCAN", "before_relaxation": {"source": "a calculated one from the Open Quantum Materials Database", "space_group": "Amm2", "cell": {"a": 3.929, "b": 11.383, "c": 6.656}, "sites": [["Sc", "2a", 0, 0, 0], ["Zr", "4d", 0, 0.2077, 0.3791], ["Cu", "2a", 0, 0, 0.5902], ["Cu", "4e", 0.5, 0.1652, 0.085], ["Al", "2b", 0.5, 0, 0.3418], ["Al", "4e", 0.5, 0.1253, 0.7079]]}}, "values": {"formation_energy_eV_per_atom": -0.485, "energy_above_hull_meV_per_atom": 0, "cohesive_energy_eV_per_atom": 4.69, "band_gap_eV": 0.0, "states_at_fermi_level_per_eV_per_atom": 0.52, "unenhanced_sommerfeld_coefficient_mJ_per_K2_per_mol_of_atoms": 1.23, "density_g_per_cm3": 5.58, "volume_Å3_per_atom": 16.5, "magnetic_order": "none", "dimensions_of_bonding": 3, "is_polar": true, "nearest_neighbours_Å": {"Cu–Al": 2.52, "Sc–Cu": 2.74, "Zr–Cu": 2.76}, "neighbours": {"Sc": "5 Cu (1 at 2.74 and 4 at 2.78 Å), 6 Al (2 at 3.00 and 4 at 3.12 Å) and 4 Zr (2 at 3.41 and 2 at 3.44 Å)", "Zr": "5 Cu (1 at 2.76, 2 at 2.79 and 2 at 2.81 Å), 6 Al (2 at 2.96 and 4 at 3.09 Å), 2 Sc at 3.41 and 3.44 Å and 2 Zr at 3.45 Å", "Cu1": "6 Al (4 at 2.54 and 2 at 2.57 Å), 1 Sc at 2.74 Å and 2 Zr at 2.76 Å", "Cu2": "3 Al (1 at 2.52, 1 at 2.54 and 1 at 2.55 Å), 2 Sc at 2.78 Å and 4 Zr (2 at 2.79 and 2 at 2.81 Å)", "Al1": "4 Cu (2 at 2.54 and 2 at 2.57 Å), 2 Al at 2.79 Å, 2 Sc at 3.00 Å and 4 Zr at 3.09 Å", "Al2": "4 Cu (1 at 2.52, 2 at 2.54 and 1 at 2.55 Å), 2 Al at 2.79 and 2.82 Å, 4 Zr (2 at 2.96 and 2 at 3.09 Å) and 2 Sc at 3.12 Å"}, "shortest_distances_of_other_pairs_Å": {"Cu–Cu": 3.76, "Sc–Sc": 3.95}, "lowest_mixture_of_other_formulas": [{"formula": "ZrCuAl", "space_group": "P-62m", "share_of_atoms": 0.5, "formation_energy_eV_per_atom": -0.475, "structure_is_from": "Alexandria"}, {"formula": "Sc2ZrCu3Al3", "space_group": "Amm2", "share_of_atoms": 0.5, "formation_energy_eV_per_atom": -0.487, "structure_is_from": "OQMD"}], "energy_above_that_mixture_meV_per_atom": -4}, "notes_on_the_results": {"notes": ["The relaxed crystal is itself among the listed phases, one from OQMD.", "No lower state came from starting with parallel or opposed spins."]}, "run_times": {"relaxation_and_ground_state": ["The learned potential PET-MAD, first guess at the structure, which DFT may not use (9 atoms): 14 s on 4 vCPUs (AMD EPYC).", "r²SCAN single point, 7 runs (9 atoms): from 12 s (224 k-points, light settings) to 29 s (648 k-points) on 4 vCPUs (AMD EPYC), summing to 2.3 min.", "r²SCAN single point, 5 runs (spin-polarised, light settings): from 13 s (9 atoms, 224 k-points) to 20 s (18 atoms, 112 k-points) on 16 vCPUs (AMD EPYC), summing to 87 s.", "r²SCAN relaxation, 2 runs (9 atoms): 11 s (240 k-points, 5 steps) and 18 s (648 k-points, 4 steps) on 16 vCPUs (AMD EPYC).", "r²SCAN single point with band energies (9 atoms, 300 k-points, bands at 247 k-points): 14 s on 16 vCPUs (AMD EPYC).", "Together these used 45 vCPU-minutes."]}}